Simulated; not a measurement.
{"material": "amorphous Hf₀.₈Si₀.₂O₁.₄₅N₀.₃₆ on SiGe", "family": "amorphous insulators on silicon, germanium and other cubic channels", "design": {"channel": "SiGe", "host": "Hf", "guest": "Si", "share": 0.2, "nitrogen": 0.2}, "what": "one periodic stack of amorphous Hf₀.₈Si₀.₂O₁.₄₅N₀.₃₆ and SiGe(001), with two interfaces", "formula": "Hf36Ge44N20O76Si53", "method": "A stack is periodic, with two abrupt interfaces on SiGe(001), and has no native oxide, interlayer, hydrogen or fixed charge. The insulator has just enough extra anions to take the electrons of the faces' cut bonds. The channel is an unstrained, ordered cell of eight atoms, and not a random alloy. The insulator was melted and quenched between the faces by the learned potential PET-MAD, with every mass set to 25 u, under restraints that keep the channel whole, its back bonds free of anions, the anions apart and the film unpolarised. Then r²SCAN relaxed it for up to about eight steps at one k-point, with the channel's inner planes held, and lined up the two sides by the potentials at their atoms. The insulator's edges are medians over 6 cells of the glass alone, which PET-MAD quenched and r²SCAN relaxed. They are from PBE0 with 1/ε∞ of exact exchange, in one snapshot of PET-MAD's zero-point and 300 K vibrations. The channel's edges are HSE06's at r²SCAN's lattice, with the valence edge raised as spin–orbit coupling raises r²SCAN's. The code is our DFT code, but for the channel's lattice and spin–orbit shift and the glass's ε∞, which are VASP's.", "check_against_measurements": {"summary": "This method failed its check, against internal photoemission from one group on 12 channels and photoemission from seven groups on silicon. Between channels, a change in the insulator's conduction edge over the channel's valence edge was 0.68 eV off (root mean square), where 0.5 was allowed and predicting no change gives 0.70. A change of insulator was 0.69 eV off for electrons, against 0.64, and 0.87 for holes, against 0.92. Without silica, both were about twice as far off as predicting no change. Against internal photoemission, the conduction edges of insulators other than silica lay 0.5 eV too low on silicon, on average, and 0.5 eV too high on germanium. Barriers for holes were 0.7 eV too high on average, and Al₂O₃'s and HfO₂'s on silicon 0.9 to 2.3 eV too high. Nine of the alloy channels weren't compared, SiGe among them. The channel's gap, which the barrier for electrons subtracts, is unchecked, as are the density, the permittivity and the bonds.", "properties": {}}, "caveats": ["The potential feels no long-range field, and it sets where the ions near the interface end up, and so the interface's dipole. Melting eight pairs again in r²SCAN moved their mean barriers by up to 0.7 eV, and the standard errors leave that out.", "A stack has a gap if r²SCAN gives it over 0.3 eV at its one k-point. The others are averaged in, and the mean is unsound if they are the majority.", "By our own rule, a cell is partly crystallised if its cations' strongest Bragg peak is over half a perfect crystal's. Glassy ones have 0.15 to 0.4 of it, and some lie between.", "The hybrid's gaps of these glasses can miss those of real films by about 2 eV either way. Silica's is 9.9 eV against a measured 8.9 (Afanas'ev and Stesmans, 2000)."], "this_stack": {"electron_barrier_ev": 2.284, "hole_barrier_ev": 2.127, "r2scan_gap_at_one_k_point_ev": 0.396}, "mean_of_all_stacks": {"electron_barrier_ev": 2.209, "hole_barrier_ev": 2.201, "percent_with_a_gap": 60.0}, "partly_crystallised": false, "strongest_bragg_peak_of_the_cations": 0.187, "mean_atom_of_the_channel_faces": {"bonds_to_insulator_anions": 1.938, "bonds_to_insulator_cations": 0.0, "bonds_along_the_face": 0.0, "share_with_under_four_bonds": 0.062}, "largest_force_left_ev_angstrom": 0.081, "quench_ps": 13.8, "structure_from_learned_potential": {"lattice_angstrom": [[11.106, 0.0, 0.0], [0.0, 11.106, 0.0], [0.0, 0.0, 31.678]], "sites_fractional": [["Si", 0.0247, 0.0327, 0.4378], ["Ge", 0.2479, 0.2326, 0.4429], ["Si", 0.0351, 0.5103, 0.4389], ["Ge", 0.2375, 0.7397, 0.4434], ["Si", 0.5414, 0.0225, 0.4403], ["Ge", 0.7464, 0.2467, 0.433], ["Si", 0.5269, 0.5147, 0.4358], ["Ge", 0.7364, 0.7203, 0.4363], ["Si", 0.1374, 0.3746, 0.395], ["Ge", 0.3869, 0.1179, 0.3979], ["Si", 0.1194, 0.876, 0.397], ["Ge", 0.3836, 0.6313, 0.3962], ["Si", 0.6262, 0.3811, 0.3905], ["Ge", 0.8895, 0.131, 0.3916], ["Si", 0.6263, 0.873, 0.3953], ["Ge", 0.8895, 0.6152, 0.395], ["Si", 0.0109, 0.2568, 0.35], ["Ge", 0.2487, 0.9998, 0.3532], ["Si", 0.0025, 0.7516, 0.3517], ["Ge", 0.2554, 0.5041, 0.3514], ["Si", 0.5015, 0.249, 0.3513], ["Ge", 0.7523, 0.0015, 0.3515], ["Si", 0.5045, 0.753, 0.3509], ["Ge", 0.7533, 0.5038, 0.3494], ["Si", 0.1223, 0.125, 0.3068], ["Ge", 0.3778, 0.375, 0.3068], ["Si", 0.1223, 0.625, 0.3068], ["Ge", 0.3778, 0.875, 0.3068], ["Si", 0.6223, 0.125, 0.3068], ["Ge", 0.8778, 0.375, 0.3068], ["Si", 0.6223, 0.625, 0.3068], ["Ge", 0.8778, 0.875, 0.3068], ["Si", 0.0027, 0.0, 0.2629], ["Ge", 0.2472, 0.25, 0.2629], ["Si", 0.0027, 0.5, 0.2629], ["Ge", 0.2472, 0.75, 0.2629], ["Si", 0.5027, 0.0, 0.2629], ["Ge", 0.7472, 0.25, 0.2629], ["Si", 0.5027, 0.5, 0.2629], ["Ge", 0.7472, 0.75, 0.2629], ["Si", 0.1223, 0.375, 0.2191], ["Ge", 0.3778, 0.125, 0.2191], ["Si", 0.1223, 0.875, 0.2191], ["Ge", 0.3778, 0.625, 0.2191], ["Si", 0.6223, 0.375, 0.2191], ["Ge", 0.8778, 0.125, 0.2191], ["Si", 0.6223, 0.875, 0.2191], ["Ge", 0.8778, 0.625, 0.2191], ["Si", 0.0027, 0.25, 0.1753], ["Ge", 0.2472, 0.0, 0.1753], ["Si", 0.0027, 0.75, 0.1753], ["Ge", 0.2472, 0.5, 0.1753], ["Si", 0.5027, 0.25, 0.1753], ["Ge", 0.7472, 0.0, 0.1753], ["Si", 0.5027, 0.75, 0.1753], ["Ge", 0.7472, 0.5, 0.1753], ["Si", 0.1223, 0.125, 0.1315], ["Ge", 0.3778, 0.375, 0.1315], ["Si", 0.1223, 0.625, 0.1315], ["Ge", 0.3778, 0.875, 0.1315], ["Si", 0.6223, 0.125, 0.1315], ["Ge", 0.8778, 0.375, 0.1315], ["Si", 0.6223, 0.625, 0.1315], ["Ge", 0.8778, 0.875, 0.1315], ["Si", 0.9994, 0.0094, 0.0865], ["Ge", 0.2402, 0.2537, 0.0859], ["Si", 0.0054, 0.5018, 0.0882], ["Ge", 0.2475, 0.7485, 0.0882], ["Si", 0.5031, 0.0035, 0.0851], ["Ge", 0.7448, 0.2496, 0.0831], ["Si", 0.5079, 0.5011, 0.0867], ["Ge", 0.7377, 0.7548, 0.0877], ["Si", 0.1252, 0.3903, 0.04], ["Ge", 0.3709, 0.1288, 0.0426], ["Si", 0.1216, 0.8787, 0.0472], ["Ge", 0.393, 0.6378, 0.0453], ["Si", 0.6199, 0.3813, 0.0379], ["Ge", 0.8836, 0.1333, 0.0362], ["Si", 0.6227, 0.8784, 0.0387], ["Ge", 0.8785, 0.6324, 0.0502], ["Si", 0.9908, 0.2863, 0.9937], ["Ge", 0.2605, 0.9746, 0.9993], ["Si", 0.9875, 0.7662, 0.0072], ["Ge", 0.2758, 0.5137, 0.9987], ["Si", 0.4634, 0.2788, 0.0], ["Ge", 0.7783, 0.9723, 0.9933], ["Si", 0.4799, 0.7755, 0.995], ["Ge", 0.7802, 0.5024, 0.9998], ["O", 0.7843, 0.7503, 0.4874], ["Hf", 0.4167, 0.367, 0.526], ["Si", 0.4566, 0.9009, 0.8246], ["Hf", 0.6986, 0.5555, 0.6685], ["N", 0.9527, 0.0499, 0.8863], ["O", 0.4889, 0.358, 0.9027], ["N", 0.0779, 0.5282, 0.8093], ["O", 0.2801, 0.9973, 0.7375], ["Hf", 0.2093, 0.8205, 0.7564], ["Hf", 0.4505, 0.5832, 0.5963], ["O", 0.9783, 0.4304, 0.4756], ["O", 0.7831, 0.2824, 0.4848], ["N", 0.8038, 0.4517, 0.6335], ["O", 0.8633, 0.8314, 0.7146], ["O", 0.7765, 0.1419, 0.8343], ["Hf", 0.2991, 0.4097, 0.9079], ["N", 0.0924, 0.7357, 0.7097], ["O", 0.6838, 0.877, 0.6044], ["N", 0.6527, 0.1909, 0.7512], ["O", 0.2097, 0.2437, 0.7818], ["N", 0.0298, 0.451, 0.5636], ["O", 0.5111, 0.1947, 0.9617], ["O", 0.9905, 0.9262, 0.5559], ["O", 0.4109, 0.0409, 0.8182], ["O", 0.5714, 0.6398, 0.8281], ["O", 0.6371, 0.1303, 0.4397], ["Hf", 0.0985, 0.6283, 0.92], ["N", 0.5294, 0.9753, 0.7112], ["O", 0.7456, 0.977, 0.9397], ["Hf", 0.5412, 0.3411, 0.7638], ["O", 0.1108, 0.221, 0.7031], ["N", 0.8404, 0.6479, 0.7996], ["Hf", 0.8452, 0.181, 0.7407], ["O", 0.2055, 0.4432, 0.7015], ["Si", 0.3816, 0.9522, 0.6994], ["O", 0.3162, 0.475, 0.5606], ["Hf", 0.2357, 0.6251, 0.6949], ["N", 0.3137, 0.2107, 0.9031], ["O", 0.4286, 0.5746, 0.7055], ["O", 0.7439, 0.7392, 0.8894], ["O", 0.0604, 0.5209, 0.6448], ["O", 0.8721, 0.8649, 0.8389], ["O", 0.7686, 0.6078, 0.958], ["O", 0.5865, 0.1727, 0.6613], ["O", 0.5124, 0.7095, 0.9508], ["N", 0.9317, 0.359, 0.7528], ["Hf", 0.9054, 0.196, 0.6189], ["Hf", 0.0244, 0.3686, 0.6884], ["O", 0.6484, 0.7474, 0.6713], ["O", 0.8124, 0.2458, 0.9121], ["O", 0.6825, 0.4223, 0.7998], ["Hf", 0.8714, 0.8869, 0.9046], ["O", 0.7874, 0.4802, 0.5455], ["O", 0.0469, 0.2336, 0.9503], ["O", 0.3212, 0.3021, 0.6283], ["N", 0.414, 0.2816, 0.7189], ["Hf", 0.3862, 0.6959, 0.9055], ["O", 0.2104, 0.6666, 0.8677], ["Hf", 0.8741, 0.8679, 0.5982], ["O", 0.0876, 0.832, 0.8027], ["O", 0.6324, 0.7373, 0.757], ["O", 0.3632, 0.3752, 0.9796], ["N", 0.6482, 0.6235, 0.6032], ["Hf", 0.1356, 0.1153, 0.9088], ["Si", 0.9214, 0.0287, 0.5288], ["O", 0.4613, 0.431, 0.4697], ["Si", 0.6065, 0.7614, 0.6208], ["Hf", 0.7002, 0.6489, 0.532], ["Hf", 0.0158, 0.9935, 0.8244], ["Hf", 0.8074, 0.5027, 0.7635], ["Hf", 0.6013, 0.1137, 0.8249], ["O", 0.7787, 0.9982, 0.5405], ["O", 0.1106, 0.4397, 0.9146], ["O", 0.0601, 0.2891, 0.6278], ["Hf", 0.6668, 0.4011, 0.5876], ["O", 0.1896, 0.9996, 0.9503], ["O", 0.297, 0.2657, 0.4949], ["N", 0.491, 0.2705, 0.8191], ["N", 0.1688, 0.0727, 0.8464], ["O", 0.8971, 0.3969, 0.9763], ["O", 0.8522, 0.7034, 0.5648], ["Hf", 0.2624, 0.1789, 0.7262], ["O", 0.4611, 0.7567, 0.6154], ["O", 0.944, 0.0016, 0.4789], ["O", 0.4027, 0.5431, 0.8728], ["N", 0.6087, 0.9223, 0.8176], ["O", 0.1302, 0.1242, 0.4524], ["N", 0.9702, 0.2852, 0.8537], ["Hf", 0.987, 0.6823, 0.8336], ["Hf", 0.704, 0.761, 0.8234], ["Hf", 0.5742, 0.4578, 0.852], ["O", 0.5748, 0.7757, 0.5376], ["O", 0.629, 0.6028, 0.4589], ["O", 0.3341, 0.8128, 0.6977], ["Hf", 0.1697, 0.4256, 0.6033], ["O", 0.1278, 0.617, 0.4506], ["O", 0.5516, 0.1222, 0.8854], ["Si", 0.8681, 0.1754, 0.8726], ["O", 0.9293, 0.7344, 0.6411], ["O", 0.3682, 0.8638, 0.9807], ["N", 0.7213, 0.4753, 0.8878], ["O", 0.899, 0.0249, 0.627], ["Hf", 0.6011, 0.95, 0.5437], ["O", 0.9026, 0.8573, 0.9782], ["O", 0.347, 0.0586, 0.6646], ["O", 0.2483, 0.379, 0.8449], ["O", 0.0239, 0.7909, 0.8976], ["O", 0.7822, 0.2644, 0.5791], ["O", 0.5343, 0.4529, 0.6373], ["N", 0.2697, 0.6482, 0.7617], ["Si", 0.4713, 0.213, 0.9123], ["O", 0.8803, 0.24, 0.6806], ["Hf", 0.9201, 0.5586, 0.5993], ["N", 0.2781, 0.5807, 0.9452], ["Hf", 0.0603, 0.3488, 0.8036], ["O", 0.3934, 0.8193, 0.7871], ["Hf", 0.6877, 0.8634, 0.718], ["O", 0.8626, 0.599, 0.7047], ["O", 0.5479, 0.5036, 0.5456], ["O", 0.751, 0.0399, 0.7055], ["Hf", 0.4654, 0.6521, 0.7635], ["Si", 0.6142, 0.1056, 0.7068], ["O", 0.4169, 0.837, 0.8689], ["N", 0.9319, 0.5804, 0.8908], ["O", 0.5212, 0.9835, 0.4883], ["O", 0.2992, 0.556, 0.6349], ["Hf", 0.3844, 0.4107, 0.6767], ["Hf", 0.9224, 0.3919, 0.9046], ["O", 0.4876, 0.0339, 0.5812], ["Hf", 0.258, 0.5517, 0.8193], ["Si", 0.782, 0.602, 0.9058], ["Hf", 0.9072, 0.3442, 0.5257], ["O", 0.9601, 0.0861, 0.7743], ["O", 0.4336, 0.4916, 0.7896], ["O", 0.6587, 0.4705, 0.7224], ["O", 0.0628, 0.6727, 0.979], ["Hf", 0.3125, 0.1907, 0.8347], ["O", 0.9613, 0.1659, 0.5432], ["Hf", 0.4498, 0.1609, 0.6214], ["Si", 0.9464, 0.7268, 0.6945], ["O", 0.517, 0.2809, 0.5718]]}, "structure_after_r2scan": {"lattice_angstrom": [[11.106, 0.0, 0.0], [0.0, 11.106, 0.0], [0.0, 0.0, 31.678]], "sites_fractional": [["Si", 0.0162, 0.0264, 0.4407], ["Ge", 0.2367, 0.228, 0.4437], ["Si", 0.022, 0.5, 0.4416], ["Ge", 0.2227, 0.729, 0.4588], ["Si", 0.5334, 0.0173, 0.4406], ["Ge", 0.7339, 0.2451, 0.4352], ["Si", 0.5144, 0.5121, 0.4367], ["Ge", 0.7261, 0.7168, 0.4387], ["Si", 0.13, 0.3718, 0.3958], ["Ge", 0.3788, 0.1159, 0.3982], ["Si", 0.1205, 0.8668, 0.4], ["Ge", 0.368, 0.6373, 0.3988], ["Si", 0.6185, 0.3796, 0.3905], ["Ge", 0.8824, 0.1287, 0.3931], ["Si", 0.6205, 0.8682, 0.3957], ["Ge", 0.8821, 0.6142, 0.397], ["Si", 0.0068, 0.2529, 0.3508], ["Ge", 0.2424, 0.9946, 0.354], ["Si", 0.0005, 0.7499, 0.3535], ["Ge", 0.2524, 0.5023, 0.3529], ["Si", 0.4969, 0.2455, 0.3519], ["Ge", 0.7481, 0.9975, 0.3524], ["Si", 0.498, 0.7473, 0.3518], ["Ge", 0.7499, 0.5012, 0.3503], ["Si", 0.1223, 0.125, 0.3068], ["Ge", 0.3778, 0.375, 0.3068], ["Si", 0.1223, 0.625, 0.3068], ["Ge", 0.3778, 0.875, 0.3068], ["Si", 0.6223, 0.125, 0.3068], ["Ge", 0.8778, 0.375, 0.3068], ["Si", 0.6223, 0.625, 0.3068], ["Ge", 0.8778, 0.875, 0.3068], ["Si", 0.0027, 0.0, 0.2629], ["Ge", 0.2472, 0.25, 0.2629], ["Si", 0.0027, 0.5, 0.2629], ["Ge", 0.2472, 0.75, 0.2629], ["Si", 0.5027, 0.0, 0.2629], ["Ge", 0.7472, 0.25, 0.2629], ["Si", 0.5027, 0.5, 0.2629], ["Ge", 0.7472, 0.75, 0.2629], ["Si", 0.1223, 0.375, 0.2191], ["Ge", 0.3778, 0.125, 0.2191], ["Si", 0.1223, 0.875, 0.2191], ["Ge", 0.3778, 0.625, 0.2191], ["Si", 0.6223, 0.375, 0.2191], ["Ge", 0.8778, 0.125, 0.2191], ["Si", 0.6223, 0.875, 0.2191], ["Ge", 0.8778, 0.625, 0.2191], ["Si", 0.0027, 0.25, 0.1753], ["Ge", 0.2472, 0.0, 0.1753], ["Si", 0.0027, 0.75, 0.1753], ["Ge", 0.2472, 0.5, 0.1753], ["Si", 0.5027, 0.25, 0.1753], ["Ge", 0.7472, 0.0, 0.1753], ["Si", 0.5027, 0.75, 0.1753], ["Ge", 0.7472, 0.5, 0.1753], ["Si", 0.1223, 0.125, 0.1315], ["Ge", 0.3778, 0.375, 0.1315], ["Si", 0.1223, 0.625, 0.1315], ["Ge", 0.3778, 0.875, 0.1315], ["Si", 0.6223, 0.125, 0.1315], ["Ge", 0.8778, 0.375, 0.1315], ["Si", 0.6223, 0.625, 0.1315], ["Ge", 0.8778, 0.875, 0.1315], ["Si", 0.9995, 0.0077, 0.0874], ["Ge", 0.2396, 0.2549, 0.0868], ["Si", 0.0071, 0.4994, 0.0886], ["Ge", 0.2495, 0.7463, 0.0884], ["Si", 0.5035, 0.0007, 0.0856], ["Ge", 0.745, 0.2472, 0.0837], ["Si", 0.5072, 0.4998, 0.0862], ["Ge", 0.7397, 0.7523, 0.0879], ["Si", 0.1258, 0.3887, 0.0392], ["Ge", 0.3683, 0.1261, 0.0448], ["Si", 0.1193, 0.8745, 0.0488], ["Ge", 0.3904, 0.6338, 0.0436], ["Si", 0.6165, 0.3728, 0.0376], ["Ge", 0.8834, 0.1292, 0.0369], ["Si", 0.6206, 0.8716, 0.0385], ["Ge", 0.8802, 0.6281, 0.0502], ["Si", 0.9884, 0.2821, 0.995], ["Ge", 0.2538, 0.9764, 0.0024], ["Si", 0.9908, 0.7607, 0.0071], ["Ge", 0.2775, 0.5078, 0.9961], ["Si", 0.4583, 0.2672, 0.9991], ["Ge", 0.7772, 0.967, 0.9957], ["Si", 0.4734, 0.7753, 0.9936], ["Ge", 0.7766, 0.4938, 0.0032], ["O", 0.7659, 0.7459, 0.4906], ["Hf", 0.4014, 0.3638, 0.5273], ["Si", 0.444, 0.8946, 0.8167], ["Hf", 0.6751, 0.5543, 0.6723], ["N", 0.9388, 0.045, 0.8865], ["O", 0.485, 0.3414, 0.9056], ["N", 0.0572, 0.5227, 0.8119], ["O", 0.2476, 0.9879, 0.7373], ["Hf", 0.1748, 0.8109, 0.7548], ["Hf", 0.425, 0.5815, 0.5983], ["O", 0.9596, 0.4172, 0.4766], ["O", 0.7569, 0.2825, 0.4876], ["N", 0.7814, 0.4487, 0.6371], ["O", 0.8259, 0.8217, 0.7244], ["O", 0.7541, 0.1413, 0.8366], ["Hf", 0.2856, 0.3987, 0.9055], ["N", 0.0583, 0.7365, 0.7088], ["O", 0.6532, 0.8718, 0.6081], ["N", 0.6259, 0.1896, 0.7525], ["O", 0.1849, 0.2276, 0.7805], ["N", 0.0024, 0.45, 0.5655], ["O", 0.4924, 0.1744, 0.9614], ["O", 0.9689, 0.9207, 0.5595], ["O", 0.3997, 0.0351, 0.8134], ["O", 0.5587, 0.6357, 0.857], ["O", 0.6302, 0.1241, 0.4402], ["Hf", 0.1042, 0.6282, 0.9183], ["N", 0.5005, 0.9702, 0.7151], ["O", 0.7428, 0.9726, 0.9425], ["Hf", 0.5138, 0.3433, 0.7645], ["O", 0.0788, 0.212, 0.7037], ["N", 0.8109, 0.6368, 0.8063], ["Hf", 0.8208, 0.1743, 0.7427], ["O", 0.1738, 0.4317, 0.7003], ["Si", 0.3548, 0.9448, 0.7013], ["O", 0.2928, 0.4636, 0.5609], ["Hf", 0.1901, 0.6133, 0.6908], ["N", 0.2997, 0.2014, 0.9012], ["O", 0.3886, 0.5701, 0.6968], ["O", 0.7396, 0.7351, 0.896], ["O", 0.0349, 0.5233, 0.6468], ["O", 0.8443, 0.86, 0.8417], ["O", 0.7594, 0.6026, 0.9629], ["O", 0.5614, 0.16, 0.6624], ["O", 0.5012, 0.7163, 0.9482], ["N", 0.9061, 0.3539, 0.7542], ["Hf", 0.8791, 0.1894, 0.6208], ["Hf", 0.9928, 0.3614, 0.6896], ["O", 0.6122, 0.7457, 0.6797], ["O", 0.803, 0.2387, 0.915], ["O", 0.6593, 0.4189, 0.8033], ["Hf", 0.8657, 0.8796, 0.9072], ["O", 0.7633, 0.477, 0.5489], ["O", 0.041, 0.231, 0.9508], ["O", 0.2923, 0.289, 0.6285], ["N", 0.3854, 0.2794, 0.7204], ["Hf", 0.4087, 0.681, 0.8943], ["O", 0.2208, 0.6625, 0.8656], ["Hf", 0.8429, 0.8664, 0.6004], ["O", 0.0604, 0.8203, 0.8031], ["O", 0.6, 0.7055, 0.765], ["O", 0.3571, 0.3628, 0.9806], ["N", 0.621, 0.6221, 0.6089], ["Hf", 0.1241, 0.1065, 0.9093], ["Si", 0.9014, 0.0213, 0.5314], ["O", 0.4491, 0.429, 0.4707], ["Si", 0.5778, 0.759, 0.6285], ["Hf", 0.6764, 0.6448, 0.5344], ["Hf", 0.9977, 0.985, 0.8254], ["Hf", 0.7809, 0.4977, 0.766], ["Hf", 0.582, 0.1128, 0.8216], ["O", 0.7584, 0.9867, 0.5434], ["O", 0.1042, 0.4374, 0.9129], ["O", 0.031, 0.2867, 0.6291], ["Hf", 0.6423, 0.3976, 0.5911], ["O", 0.1799, 0.0002, 0.9537], ["O", 0.2856, 0.2601, 0.4954], ["N", 0.4705, 0.2677, 0.8201], ["N", 0.154, 0.0601, 0.8467], ["O", 0.8922, 0.3901, 0.9787], ["O", 0.8244, 0.7011, 0.568], ["Hf", 0.2336, 0.1691, 0.7239], ["O", 0.4337, 0.7532, 0.6192], ["O", 0.9308, 0.9992, 0.4813], ["O", 0.3852, 0.5104, 0.8678], ["N", 0.5974, 0.9125, 0.8046], ["O", 0.1213, 0.1184, 0.4546], ["N", 0.9532, 0.2795, 0.8548], ["Hf", 0.9671, 0.6709, 0.8351], ["Hf", 0.6854, 0.7525, 0.8306], ["Hf", 0.5716, 0.4441, 0.8593], ["O", 0.5491, 0.7682, 0.539], ["O", 0.6172, 0.5986, 0.4595], ["O", 0.3142, 0.8025, 0.6999], ["Hf", 0.1438, 0.4206, 0.6033], ["O", 0.1135, 0.6039, 0.4568], ["O", 0.5334, 0.1069, 0.883], ["Si", 0.8516, 0.1703, 0.874], ["O", 0.8852, 0.735, 0.6459], ["O", 0.3675, 0.8731, 0.9859], ["N", 0.7234, 0.4657, 0.8933], ["O", 0.8705, 0.0196, 0.6303], ["Hf", 0.5773, 0.9407, 0.5459], ["O", 0.9023, 0.8522, 0.9798], ["O", 0.3223, 0.051, 0.6661], ["O", 0.2231, 0.3663, 0.8412], ["O", 0.0212, 0.7886, 0.8952], ["O", 0.757, 0.2612, 0.5819], ["O", 0.5045, 0.4442, 0.6378], ["N", 0.2339, 0.6379, 0.7578], ["Si", 0.4566, 0.197, 0.9115], ["O", 0.8507, 0.231, 0.6823], ["Hf", 0.8934, 0.5575, 0.6021], ["N", 0.2826, 0.5678, 0.9421], ["Hf", 0.0423, 0.3403, 0.8045], ["O", 0.3668, 0.8104, 0.7841], ["Hf", 0.652, 0.8595, 0.7338], ["O", 0.8344, 0.5953, 0.709], ["O", 0.5263, 0.5023, 0.5484], ["O", 0.7231, 0.029, 0.7113], ["Hf", 0.4251, 0.6547, 0.7499], ["Si", 0.5888, 0.0976, 0.709], ["O", 0.422, 0.8364, 0.8635], ["N", 0.9273, 0.5791, 0.8959], ["O", 0.5098, 0.9782, 0.4885], ["O", 0.2636, 0.5509, 0.6319], ["Hf", 0.3537, 0.3994, 0.6756], ["Hf", 0.913, 0.3871, 0.9065], ["O", 0.4607, 0.026, 0.5814], ["Hf", 0.2442, 0.5434, 0.8173], ["Si", 0.7779, 0.5972, 0.911], ["Hf", 0.883, 0.3413, 0.5285], ["O", 0.9379, 0.0811, 0.7768], ["O", 0.4183, 0.5075, 0.785], ["O", 0.6314, 0.4642, 0.7245], ["O", 0.0708, 0.6752, 0.9775], ["Hf", 0.2927, 0.1802, 0.8323], ["O", 0.9352, 0.1602, 0.546], ["Hf", 0.4255, 0.1515, 0.6219], ["Si", 0.9087, 0.7277, 0.6986], ["O", 0.4955, 0.2751, 0.5737]]}, "definitions": "The barrier for holes is the channel's valence edge less the insulator's, and that for electrons is the insulator's conduction edge less the channel's. By our own rule, the glass's valence edge passes over one filled level for every 20 anions, which in oxides usually puts it 0.2 to 0.7 eV under the highest, and with nitrogen can put it further. Its conduction edge passes over up to as many empty levels that are spread over fewer than ten atoms.", "run_times": ["r²SCAN and HSE06 on the channel's crystal in our DFT code (8 atoms): 40 s on 16 vCPUs (AMD EPYC).", "melt, quench and vibrations of the glass with PET-MAD, 6 runs (99 atoms): 924 to 2,653 s each on 4 vCPUs (AMD EPYC, Intel Xeon).", "r²SCAN relaxation of the glass in our DFT code, 6 runs (99 atoms): 152 to 981 s each on 16 vCPUs (AMD EPYC, Intel Xeon).", "levels of the glass in our DFT code, once with HSE06 and twice with dielectric-dependent PBE0, 6 runs (99 atoms): 371 to 793 s each on 16 vCPUs (AMD EPYC, Intel Xeon).", "melt and quench of the insulator on the channel with PET-MAD, 10 runs (229 atoms): 506 to 1,579 s each on 16 vCPUs (AMD EPYC, Intel Xeon).", "r²SCAN relaxation of the stack in our DFT code, 10 runs (229 atoms): 292 to 938 s each on 16 vCPUs (AMD EPYC, Intel Xeon)."]}